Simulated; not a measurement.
{"material": "ZrO2 with La on 6.25% of the cation sites, Ge on 3.12% of the cation sites and compensating vacancies on 1.56% of the O sites, stress-free", "series": ["Fluorite oxides with 2 La on cation sites, 1 Ge on cation sites and 1 anion vacancy, in a cell of 32 formula units, stress-free: the host changes", "ZrO2 with 2 X on cation sites, 1 Ge on cation sites and 1 anion vacancy, in a cell of 32 formula units, stress-free: the element X changes", "ZrO2 with 2 La on cation sites, 1 X on cation sites and 1 anion vacancy, in a cell of 32 formula units, stress-free: the element X changes", "ZrO2 with 2n La on cation sites, n Ge on cation sites and n anion vacancies, in a cell of 32 formula units, stress-free: the number n changes"], "method": "Plane-wave PAW DFT in our DFT code, with static nuclei, in a neutral periodic cell of 32 formula units, Zr29La2GeO63. Structures were searched with the learned potential PET-MAD, which also proposed the steps, and relaxed on r²SCAN+rVV10's forces at the k-point (¼, ¼, ¼). Values in r²SCAN, PBEsol and LDA are each relaxed again in that functional, on its own lattice, and HSE06's are single points on the r²SCAN+rVV10 structures. Energies, gaps and charges are taken on four k-points that include Γ, after a search for lower electronic states, which also tries spin in the main method, and in the others if the gap is narrow. A gap is between the last filled and the first empty level there, a defect's included. The smooth cutoff is centred at 570 eV, or 510 eV in HSE06. The cell's edges are free and its angles held, but for the monoclinic phase's own. The polar phase's long axis is a, its polar and spacer layers alternate along b, and its polar axis is c. Space groups are those of the pure oxides. Each phase was tested for a plateau by relaxing its atoms further, towards 0.001 eV/Å, and then its cell if they moved, and any fall of over 0.5 meV per formula unit was kept. The cations are in one fixed quasi-random arrangement. Coordinations are Hoppe's effective ones, with their weighted bond lengths. PET-MAD tried each compensating vacancy or guest anion on each site in turn, separately in each stress-free phase. The search for the tetragonal phase leans against forms in which Hf and Zr lose their eighth bond, and of two searches for a sevenfold phase, one that keeps it whole is preferred to one that half collapses. Two cells' levels are lined up by the mean electrostatic potential at their O atoms. There is no vibrational, surface or interface energy.", "known_errors": ["The checks against measurements give mean differences, for r²SCAN+rVV10 unless another method is named. Our marks were set beforehand. A value's is in brackets, and changes between compositions or stresses have to be within 50% of their size, with 80% going the right way.", "The polar phase's lattice constants, against measured ones of HfO2 with Ce, Y or Zr and of ZrO2: 0.6% off on 16 values (mark 1%). This met our marks.", "The HSE06 gap, against a film of Hf0.5Zr0.5O2: 6% too high on 1 value (mark 10%). This met our marks.", "The tetragonal phase's energy over the monoclinic's at 0 K, against the heats of that change in hot HfO2 and ZrO2: 28% too high on 2 values (mark 30%); the change is 98% off. This missed our marks.", "Whether the dopants with which one lab found a high remanent polarisation (Y, La, Sr, Ba, Nd, Sm and Er) favour polar over monoclinic HfO2, at 6.25%, more than those with a low one (Al, Ga, In, Mg, Co and Ni): 42 of 42 pairs go the right way. This met our marks. The order within either group wasn't tested.", "Which way HfO2's phases move with more Y, Sr, Ba, Mg or Ce, against experiment: 5 of 6 go the right way. This met our marks. The wrong one is Mg's.", "Other dopants weren't checked, nor the effects of vacancies or strain.", "VASP's r²SCAN+rVV10 differs by 6% on 23 energies (of 36 meV per formula unit on average).", "In undoped crystals, on 33 energies (of 47 meV per formula unit on average), the differences from the RPA are 6% for r²SCAN+rVV10, 33% for r²SCAN, 13% for PBEsol, 35% for LDA and 50% for HSE06.", "A doped cell's stress-free phases are searched twice, the second time harder. So a lower form may remain.", "Another quasi-random arrangement of the dopants changed 84 energies between phases by 24% on average, and 28 meV per formula unit at most."], "energy_over_the_polar_phase_meV_per_formula_unit": {"monoclinic (P2₁/c)": {"r²SCAN+rVV10": -13.7, "r²SCAN": -29.9, "PBEsol": -31.4, "LDA": -15.7, "HSE06": -42.5, "methods_agree_on_the_sign": "yes"}, "antipolar orthorhombic (Pbca)": {"r²SCAN+rVV10": -9.9, "r²SCAN": -2.9, "PBEsol": -6.5, "LDA": -9.7, "HSE06": 3.8, "methods_agree_on_the_sign": "no"}, "tetragonal (P4₂/nmc)": {"r²SCAN+rVV10": -36.1, "r²SCAN": -30.7, "PBEsol": -34.0, "LDA": -48.5, "HSE06": -29.1, "methods_agree_on_the_sign": "yes"}}, "lowest_of_these": {"r²SCAN+rVV10": "tetragonal", "r²SCAN": "tetragonal or monoclinic (within 2 meV)", "PBEsol": "tetragonal", "LDA": "tetragonal", "HSE06": "monoclinic"}, "r²SCAN+rVV10_over_the_polar_phase_in_two_other_quasi_random_arrangements_searched_once_meV_per_formula_unit": [{"monoclinic": -7.3, "antipolar": -9.1, "tetragonal": -33.5}, {"monoclinic": -22.0, "antipolar": 0.3, "tetragonal": -44.2}], "changes": {"from": "ZrO2, stress-free", "the monoclinic (P2₁/c) phase's energy over the polar phase's, in meV per formula unit": {"r²SCAN+rVV10": 20.5, "r²SCAN": 20.5, "PBEsol": 21.3, "LDA": 23.8, "HSE06": 20.2, "methods_agree_on_the_sign": "yes"}, "the antipolar orthorhombic (Pbca) phase's energy over the polar phase's, in meV per formula unit": {"r²SCAN+rVV10": 3.9, "r²SCAN": 7.1, "PBEsol": 4.7, "LDA": 3.5, "HSE06": 11.2, "methods_agree_on_the_sign": "yes"}, "the tetragonal (P4₂/nmc) phase's energy over the polar phase's, in meV per formula unit": {"r²SCAN+rVV10": -62.9, "r²SCAN": -61.1, "PBEsol": -60.0, "LDA": -58.6, "HSE06": -60.8, "methods_agree_on_the_sign": "yes"}, "the polar phase's gap, in eV": {"r²SCAN+rVV10": -0.21, "r²SCAN": -0.19, "PBEsol": -0.18, "LDA": -0.22, "HSE06": -0.21, "methods_agree_on_the_sign": "yes"}, "the polar phase's last filled and first empty levels, in eV": {"HSE06": [0.06, -0.15]}}, "phases": {"polar orthorhombic (Pca2₁)": {"search": "PET-MAD relaxed 91 starts, of which 88 kept this phase, and r²SCAN+rVV10 refined 16.", "r²SCAN+rVV10": {"a_b_c_A": [5.283, 5.104, 5.133], "volume_per_cation_site_A3": 34.6, "by_element": {"La": {"coordination": 7.0, "bond_A": 2.396, "bader_charge_e": 2.15}, "Zr": {"coordination": 6.5, "bond_A": 2.142, "bader_charge_e": 2.69}, "Ge": {"coordination": 4.0, "bond_A": 1.804, "bader_charge_e": 2.47}, "O": {"coordination": 3.2, "bond_A": 2.126, "bader_charge_e": -1.34}}, "mean_anion_shifts_from_fluorite_A": {"tetragonal_along_a": 0.319, "polar_along_c": 0.233, "antipolar_along_c": 0.221}, "rms_shift_from_the_pure_phase_A": 0.21}, "r²SCAN": {"a_b_c_A": [5.3, 5.116, 5.146]}, "PBEsol": {"a_b_c_A": [5.266, 5.093, 5.122]}, "LDA": {"a_b_c_A": [5.217, 5.057, 5.083]}, "gap_eV": {"r²SCAN+rVV10": 4.19, "r²SCAN": 4.21, "PBEsol": 3.69, "LDA": 3.68, "HSE06": 5.31}, "lowest_sites_found": [{"what": "anion vacancy", "bonded_sites": ["Ge", "Zr", "Zr"], "nearest_dopant_A": 2.1}]}, "monoclinic (P2₁/c)": {"search": "PET-MAD relaxed 91 starts, of which 91 kept this phase, and r²SCAN+rVV10 refined 18.", "r²SCAN+rVV10": {"a_b_c_A": [5.32, 5.181, 5.251], "angles_deg": [90.0, 90.0, 98.8], "volume_per_cation_site_A3": 35.76, "by_element": {"La": {"coordination": 6.6, "bond_A": 2.372, "bader_charge_e": 2.15}, "Zr": {"coordination": 6.6, "bond_A": 2.14, "bader_charge_e": 2.68}, "Ge": {"coordination": 4.4, "bond_A": 1.843, "bader_charge_e": 2.46}, "O": {"coordination": 3.2, "bond_A": 2.131, "bader_charge_e": -1.34}}}, "r²SCAN": {"a_b_c_A": [5.377, 5.205, 5.234], "angles_deg": [90.0, 90.0, 99.0]}, "PBEsol": {"a_b_c_A": [5.325, 5.178, 5.232], "angles_deg": [90.0, 90.0, 99.3]}, "LDA": {"a_b_c_A": [5.263, 5.135, 5.202], "angles_deg": [90.0, 90.0, 99.2]}, "gap_eV": {"r²SCAN+rVV10": 4.13, "r²SCAN": 4.16, "PBEsol": 3.51, "LDA": 3.53, "HSE06": 5.23}, "last_filled_and_first_empty_levels'_shifts_from_the_polar_phase_eV": {"HSE06": [-0.03, -0.11]}, "lowest_sites_found": [{"what": "anion vacancy", "bonded_sites": ["Ge", "Zr", "Zr"], "nearest_dopant_A": 2.1}]}, "antipolar orthorhombic (Pbca)": {"search": "PET-MAD relaxed 91 starts, of which 91 kept this phase, and r²SCAN+rVV10 refined 16.", "r²SCAN+rVV10": {"a_b_c_A": [5.267, 5.061, 5.116], "volume_per_cation_site_A3": 34.09, "by_element": {"La": {"coordination": 6.7, "bond_A": 2.406, "bader_charge_e": 2.14}, "Zr": {"coordination": 6.6, "bond_A": 2.146, "bader_charge_e": 2.68}, "Ge": {"coordination": 5.2, "bond_A": 1.905, "bader_charge_e": 2.49}, "O": {"coordination": 3.3, "bond_A": 2.137, "bader_charge_e": -1.34}}}, "r²SCAN": {"a_b_c_A": [5.277, 5.075, 5.132]}, "PBEsol": {"a_b_c_A": [5.255, 5.051, 5.105]}, "LDA": {"a_b_c_A": [5.216, 5.013, 5.064]}, "gap_eV": {"r²SCAN+rVV10": 4.05, "r²SCAN": 4.08, "PBEsol": 3.55, "LDA": 3.55, "HSE06": 5.14}, "last_filled_and_first_empty_levels'_shifts_from_the_polar_phase_eV": {"HSE06": [-0.07, -0.23]}, "lowest_sites_found": [{"what": "anion vacancy", "bonded_sites": ["La", "Zr", "Zr"], "nearest_dopant_A": 2.0}]}, "tetragonal (P4₂/nmc)": {"search": "PET-MAD relaxed 91 starts, of which 89 kept this phase, and r²SCAN+rVV10 refined 18.", "r²SCAN+rVV10": {"a_b_c_A": [5.128, 5.203, 5.121], "volume_per_cation_site_A3": 34.16, "by_element": {"La": {"coordination": 7.8, "bond_A": 2.43, "bader_charge_e": 2.16}, "Zr": {"coordination": 6.6, "bond_A": 2.15, "bader_charge_e": 2.69}, "Ge": {"coordination": 4.0, "bond_A": 1.785, "bader_charge_e": 2.48}, "O": {"coordination": 3.2, "bond_A": 2.137, "bader_charge_e": -1.35}}, "rms_shift_from_the_pure_phase_A": 0.22, "share_of_Hf_and_Zr_with_eight_bonds_of_those_that_vacancies_allow": 0.83}, "r²SCAN": {"a_b_c_A": [5.139, 5.228, 5.131]}, "PBEsol": {"a_b_c_A": [5.115, 5.183, 5.108]}, "LDA": {"a_b_c_A": [5.076, 5.126, 5.071]}, "gap_eV": {"r²SCAN+rVV10": 4.38, "r²SCAN": 4.39, "PBEsol": 3.9, "LDA": 3.93, "HSE06": 5.52}, "last_filled_and_first_empty_levels'_shifts_from_the_polar_phase_eV": {"HSE06": [-0.13, 0.08]}, "lowest_sites_found": [{"what": "anion vacancy", "bonded_sites": ["Zr", "Zr", "Zr", "Zr"], "nearest_dopant_A": 4.3}]}, "non-polar orthorhombic (Pbcn)": {"search": "PET-MAD relaxed 147 starts, of which 0 kept this phase, and r²SCAN+rVV10 refined 2.", "not_found": "In r²SCAN+rVV10 it relaxed to a structure nearer to the tetragonal phase. It ended 0.26 Å rms from the pure tetragonal phase, with 1 atom over 0.7 Å from its sites, and 14% of the way to the monoclinic phase. That end lies at -26.3 meV per formula unit from the polar phase."}}, "r²SCAN+rVV10_structure_of_the_polar_phase": {"cell_A": [[10.565, 0.0, 0.0], [0.0, 10.208, 0.0], [0.0, 0.0, 10.267]], "fractional_positions": {"La": "0.0026 0.0064 0.0088; 0.5081 0.5003 0.4979", "Zr": "0.0161 0.0044 0.5052; 0.9882 0.2450 0.2699; 0.9871 0.2434 0.7464; 0.0030 0.5080 0.9975; 0.0155 0.5122 0.5004; 0.9895 0.7430 0.2608; 0.9834 0.7398 0.7479; 0.2380 0.0097 0.2506; 0.2342 0.0061 0.7536; 0.2623 0.2463 0.9947; 0.2658 0.2305 0.4977; 0.2354 0.5090 0.7530; 0.2696 0.7394 0.0046; 0.2613 0.7441 0.5011; 0.5133 0.0095 0.9965; 0.5147 0.0025 0.4975; 0.4868 0.2426 0.2438; 0.4829 0.2402 0.7489; 0.5162 0.5090 0.9983; 0.4922 0.7461 0.2463; 0.4829 0.7447 0.7496; 0.7338 0.0158 0.2479; 0.7346 0.0061 0.7458; 0.7602 0.2438 0.9913; 0.7662 0.2410 0.5037; 0.7445 0.5128 0.2447; 0.7351 0.5093 0.7496; 0.7646 0.7471 0.9961; 0.7626 0.7424 0.4973", "Ge": "0.2493 0.4994 0.2524", "O": "0.1370 0.1666 0.1408; 0.1185 0.1373 0.3836; 0.1349 0.1391 0.6277; 0.1234 0.1544 0.8723; 0.1546 0.4009 0.3623; 0.0768 0.4030 0.6648; 0.1729 0.4093 0.9275; 0.1481 0.5929 0.1438; 0.1087 0.6558 0.3933; 0.1349 0.6393 0.6329; 0.1105 0.6458 0.8861; 0.0864 0.8939 0.1902; 0.1852 0.9110 0.4329; 0.0686 0.9041 0.6762; 0.1899 0.9003 0.9219; 0.3821 0.1177 0.1233; 0.3680 0.0918 0.3757; 0.3833 0.1123 0.6204; 0.3666 0.1073 0.8739; 0.3241 0.3720 0.1608; 0.4078 0.3283 0.4028; 0.3241 0.3534 0.6572; 0.4263 0.3464 0.9178; 0.4057 0.6240 0.1163; 0.3446 0.6037 0.3540; 0.3749 0.6186 0.6324; 0.3626 0.6076 0.8769; 0.3256 0.8490 0.1741; 0.4356 0.8275 0.4295; 0.3208 0.8511 0.6722; 0.4320 0.8421 0.9253; 0.6320 0.1430 0.1195; 0.6110 0.1429 0.3722; 0.6346 0.1403 0.6226; 0.6114 0.1475 0.8742; 0.5851 0.4001 0.1694; 0.6952 0.3936 0.4035; 0.5781 0.4002 0.6931; 0.6869 0.4144 0.9328; 0.6465 0.6408 0.1225; 0.6292 0.6499 0.3645; 0.6391 0.6490 0.6303; 0.6133 0.6446 0.8756; 0.5723 0.9095 0.1720; 0.6805 0.9110 0.4234; 0.5665 0.9099 0.6758; 0.6779 0.9131 0.9228; 0.8686 0.1437 0.1393; 0.8693 0.1102 0.3775; 0.8871 0.1070 0.6261; 0.8527 0.1197 0.8673; 0.8965 0.3960 0.1695; 0.9364 0.3379 0.4411; 0.8210 0.3453 0.6742; 0.9313 0.3430 0.9190; 0.8967 0.6358 0.1187; 0.8691 0.6051 0.3748; 0.8849 0.6078 0.6227; 0.8648 0.5999 0.8756; 0.8295 0.8676 0.1613; 0.9260 0.8466 0.4230; 0.8185 0.8462 0.6664; 0.9158 0.8356 0.9040"}}, "run_times": ["one phase's search with PET-MAD, and its r²SCAN+rVV10 relaxations in our DFT code, 20 runs (95 atoms): 268 to 2,345 s each on 8 vCPUs (AMD EPYC, Intel Xeon).", "tighter r²SCAN+rVV10 relaxations of the phases in our DFT code, 12 runs (95 atoms): 44 to 234 s each on 8 vCPUs (AMD EPYC, Intel Xeon).", "r²SCAN+rVV10 single points in our DFT code, with a search for lower electronic states and Bader charges (95 atoms): 2,277 s on 8 vCPUs (Intel Xeon).", "the phases, bands and saddle relaxed again in r²SCAN, in our DFT code, with steps from PET-MAD (95 atoms): 2,365 s on 8 vCPUs (AMD EPYC).", "tighter r²SCAN relaxations of the phases in our DFT code (95 atoms): 272 s on 8 vCPUs (AMD EPYC).", "r²SCAN single points in our DFT code, with a search for lower electronic states (95 atoms): 883 s on 8 vCPUs (Intel Xeon).", "the phases, bands and saddle relaxed again in PBEsol, in our DFT code, with steps from PET-MAD (95 atoms): 1,919 s on 8 vCPUs (Intel Xeon).", "tighter PBEsol relaxations of the phases in our DFT code (95 atoms): 435 s on 8 vCPUs (Intel Xeon).", "PBEsol single points in our DFT code, with a search for lower electronic states (95 atoms): 155 s on 8 vCPUs (AMD EPYC).", "the phases, bands and saddle relaxed again in LDA, in our DFT code, with steps from PET-MAD (95 atoms): 1,067 s on 8 vCPUs (Intel Xeon).", "tighter LDA relaxations of the phases in our DFT code (95 atoms): 292 s on 8 vCPUs (Intel Xeon).", "LDA single points in our DFT code, with a search for lower electronic states (95 atoms): 507 s on 8 vCPUs (Intel Xeon).", "HSE06 single points in our DFT code, with a search for lower electronic states (95 atoms): 3,338 s on 16 vCPUs (Intel Xeon).", "r²SCAN+rVV10 single points in our DFT code, with a search for lower electronic states, 2 runs (95 atoms): 219 to 295 s each on 8 vCPUs (AMD EPYC, Intel Xeon)."]}